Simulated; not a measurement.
{"formula": "Na3LaPa2Te6", "space_group": "C2/m", "property": "altermagnetism and spin splitting", "method": {"name": "r²SCAN+rVV10", "program": "dft", "known_error": "Its classing of a given order agreed with a second analysis for all 137 antiferromagnets in our tests, so it is as sure as the calculated order and structure."}, "notes": ["These values belong to the calculated collinear order, which may well not be the real one, and another order would have others.", "The values leave out spin–orbit coupling.", "The remaining notes are on the crystal's structure and ground state.", "Few compounds of Pa have been made, so a missing competing phase is likelier than usual.", "A partly filled 5f shell has several states in r²SCAN, and a calculation can end in one that is up to 0.1 eV per atom above the lowest, with another gap and another ranking of the magnetic orders. In our tests, r²SCAN's volumes for metals with moments on uranium, plutonium or americium ran from 6% too small to 15% too large.", "DFT can miss strong correlation in the 5f bands of protactinium, so the real states at the Fermi level may be quite different.", "r²SCAN+rVV10 can give a metal moments that are too large, or that the real one lacks, and can choose the wrong order."], "caution": "The crystal's structure or ground state is in some doubt; see the notes after the results.", "values": {"is_altermagnet": false, "largest_spin_moment_within_a_sphere_μB": 1.46}, "structure": {"cell": {"a": 7.798, "b": 13.273, "c": 7.942, "beta": 108.53}, "sites": [["Na", "2a", 0, 0, 0], ["Na", "4g", 0, 0.3358, 0], ["La", "2d", 0, 0.5, 0.5], ["Pa", "4h", 0, 0.1653, 0.5], ["Te", "4i", 0.2427, 0, 0.7472], ["Te", "8j", 0.247, 0.171, 0.255]], "relaxed_in": "r²SCAN+rVV10", "starting_structure": "a calculated one from the Alexandria database"}, "ground_state": {"method": "r²SCAN+rVV10", "program": "dft", "energy_above_hull_meV_per_atom": 35, "magnetic_order": "antiferromagnetic"}, "notes_on_the_results": {"notes": ["In the calculated order, spins are parallel out to 7.80 Å, and opposed in all of the Pa–Pa pairs at 7.94 Å and in all at 7.98 Å. The real crystal's pattern can be another.", "It isn't an altermagnet, since a translation takes one spin's atoms to the other's, which makes the two spins' bands the same at every k-point. None of the orders that were searched is one.", "The remaining notes are on the crystal's structure and ground state.", "The moments on protactinium are the spins alone, without the orbital moment, which opposes the spin and is usually as large or larger. The real moments on protactinium, and their order, may be quite different, and in many such metals they vanish.", "Spin–orbit coupling takes the ground state's density of states at the Fermi level from 0.48 to 0.64 per eV per atom. So large a change may come from a sharp peak, and is then unreliable."]}}